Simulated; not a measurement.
{"material": "amorphous SiO₂/largely crystalline HfO₂ with an oxide layer of 50% Ho and 50% Tl", "family": "dipole layers between amorphous silica and largely crystalline hafnia", "design": {"dopant": "Ho", "codopant": "Tl", "share": 50}, "added_cations_1e14_per_cm2": {"Ho": 3.63, "Tl": 3.63}, "method": "Learned potentials made this structure. NEP89 quenched the two films, and PET-MAD relaxed them, and then, with every mass set to 25 u, melted the middle of the stack at 5000 K, held it at 3200 K for 4.5 ps, cooled it to 1400 K in 9 ps and then to 100 K, and relaxed it. r²SCAN in our DFT code at 500 eV (PAW, Γ point, dipole correction) then relaxed it for up to 12 steps, towards 0.12 eV/Å. Atoms tagged 0 stayed where the potentials put them, and those tagged 2 moved as one body. The undoped stacks' and crystalline oxides' values were calculated beforehand in our DFT code, with the same PAW files. A threshold shift is the vacuum step of a blank, which is the same stack with a layer of HfO₂, less this stack's. The learned potential is poor for open 4f shells, so it melted Y in place of Ho, and only the DFT relaxation tells the two apart. There Ho is trivalent, with its 4f electrons held in the core, so their levels are left out of the gap.", "check_against_measurements": "This method missed its check: for six elements, differences between mean shifts were 0.32 V off, where 0.25 was allowed and predicting no change gives 0.44. That supports a large change's direction, and not its size. The other quantities are unchecked. No measured shift was compared for Ho. No measured shift was compared for Tl.", "limits": "There is no silicon channel, gate metal or fixed charge, and the layer was put at the interface by hand. The potentials have no explicit long-range electrostatics. PET-MAD's energies favour large dipoles more than r²SCAN's do, so it probably exaggerates differences between layers. The slab's free faces can set its gap. The melt's height is fixed by an assumed volume for each oxide, which the added thickness mostly repeats.", "note": "This is one small glass. Its step scatters from glass to glass by 0.6 to 1.2 V, depending on the layer, so only the mean of many is a prediction. A state's shares are as our DFT code divides it among the atoms, and another division would give other shares.", "caution": "Some of these results are doubtful; see the notes after them.", "zero_of_the_shifts": "The blank only adds HfO₂ to HfO₂, which should shift nothing, yet its vacuum step lies 0.26 ± 0.05 V from that of the stack with no layer, for an unknown cause. So the zero of these shifts is unsure by about that much, and those from the blank were mostly more negative than the measured ones.", "threshold_shift_of_all_cells_V": {"mean": -0.807, "standard_error": 0.076, "cells": 126, "mean_from_the_stack_with_no_layer": -0.536}, "r2SCAN": {"vacuum_step_hafnia_less_silica_eV": -0.571, "slab_gap_eV": 3.581, "highest_filled_state_shares": {"Si": 0.02, "O": 0.6, "Hf": 0.02, "Ho": 0.01, "Tl": 0.36}, "lowest_empty_state_shares": {"Si": 0.01, "O": 0.35, "Hf": 0.04, "Ho": 0.03, "Tl": 0.56}, "threshold_shift_V": -0.696, "largest_force_left_eV_per_angstrom": 0.098, "dopants": {"Ho": {"effective_coordination_number": 5.41, "oxygen_bond_angstrom": 2.241, "share_of_its_oxygens_on_Si": 0.39, "share_of_its_oxygens_on_Hf": 0.61}, "Tl": {"effective_coordination_number": 2.87, "oxygen_bond_angstrom": 2.554, "share_of_its_oxygens_on_Si": 0.83, "share_of_its_oxygens_on_Hf": 0.33}}, "Si_O_Si_bridges": 43, "oxygens_on_one_Si": 10, "O_O_bonds": 0}, "structure_from_the_learned_potentials": {"cell_angstrom": [10.5, 10.5, 29.0], "elements": "Si O Si O O O O O O Si O O Si O O O Si O O O Si O O O Si O O O O O Si O Si Si Si Si Si Si O O O O O Si Si O O O Si O O Si O Si Si O O Si O Si O O O O Si O O O O O Si O O O O Hf O O O O Hf O O Hf O Hf Hf O O O O O Hf O Hf O Hf O Hf Hf Hf O Hf O Hf O Hf O Hf O O Hf O O Hf O Hf O O O O O O Hf Hf Hf Hf O O O O Hf O O O O O O O O O Hf O O Ho O O O Ho Ho Tl Tl Ho Tl Tl O O O O O", "tags": "1101011001111011100000001111101011110001110010010010100110011011100100011222211212221212111121121112121222112221121122111211122112222222111122121111111111111111", "positions_angstrom": [[2.612, 3.151, 15.804], [10.0, 3.031, 11.719], [9.562, 9.841, 6.39], [1.47, 6.856, 13.916], [8.583, 8.67, 5.782], [1.472, 10.459, 9.749], [1.317, 3.039, 9.717], [3.155, 3.699, 7.945], [9.185, 4.072, 5.685], [4.015, 5.894, 11.192], [5.214, 6.901, 10.818], [9.323, 9.224, 9.615], [7.925, 8.375, 9.525], [2.905, 9.26, 7.678], [1.344, 8.14, 9.775], [6.018, 3.122, 10.188], [2.494, 9.227, 9.264], [1.441, 1.63, 7.381], [7.373, 2.01, 5.865], [2.531, 6.176, 7.395], [7.741, 3.559, 6.316], [5.068, 5.57, 7.675], [2.299, 7.861, 5.455], [6.284, 1.317, 8.136], [0.309, 9.366, 10.34], [2.856, 6.85, 11.903], [10.446, 6.876, 11.924], [10.114, 5.068, 10.062], [5.851, 0.986, 11.94], [8.574, 0.166, 7.407], [9.286, 6.048, 11.056], [7.752, 3.458, 7.972], [5.184, 8.536, 10.928], [7.006, 2.474, 9.031], [8.886, 3.716, 12.754], [6.776, 2.132, 11.343], [7.122, 0.737, 6.88], [2.515, 6.272, 5.778], [0.587, 4.054, 7.401], [0.102, 9.578, 11.907], [7.397, 3.129, 16.398], [3.404, 5.386, 9.809], [2.121, 0.061, 5.477], [1.067, 1.28, 5.812], [4.291, 4.561, 13.924], [4.037, 5.784, 5.301], [10.129, 0.573, 5.478], [3.916, 9.144, 10.071], [3.575, 5.255, 8.229], [0.416, 9.106, 6.902], [7.556, 2.786, 12.598], [7.108, 8.424, 6.481], [4.516, 6.008, 14.65], [5.492, 5.781, 6.114], [1.964, 9.177, 6.352], [6.656, 9.028, 10.356], [8.471, 5.186, 12.138], [1.657, 3.068, 8.117], [7.347, 8.009, 8.041], [0.491, 3.9, 10.799], [8.278, 6.985, 10.269], [6.373, 9.893, 6.322], [4.333, 4.747, 12.276], [1.44, 4.718, 11.878], [1.395, 6.242, 12.425], [0.985, 2.749, 5.103], [1.237, 5.369, 5.229], [7.907, 1.712, 10.176], [6.233, 7.219, 5.848], [6.572, 4.59, 5.788], [0.334, 4.105, 5.8], [2.838, 3.88, 14.324], [2.26, 7.061, 18.164], [2.343, 8.198, 22.077], [0.58, 3.265, 23.892], [4.092, 7.085, 22.363], [5.838, 5.678, 21.878], [0.518, 1.618, 20.225], [5.951, 1.3, 18.21], [7.596, 0.458, 23.829], [5.927, 10.484, 19.755], [4.088, 3.269, 23.89], [0.587, 0.456, 23.834], [4.086, 1.834, 22.365], [9.151, 9.273, 18.019], [0.592, 7.082, 22.37], [9.574, 5.603, 19.705], [7.584, 3.268, 23.888], [6.225, 4.066, 18.604], [0.621, 6.865, 20.313], [0.585, 9.58, 19.716], [0.938, 4.466, 19.403], [9.335, 4.418, 23.465], [4.092, 1.476, 20.313], [5.584, 5.601, 19.725], [2.331, 0.422, 21.88], [9.266, 0.104, 19.724], [4.092, 6.998, 20.238], [7.623, 2.577, 18.247], [2.334, 4.417, 23.465], [2.355, 0.283, 19.758], [5.836, 2.949, 22.07], [0.53, 8.367, 18.054], [4.085, 5.709, 23.831], [0.582, 1.831, 22.363], [4.099, 8.517, 23.892], [7.695, 7.871, 18.138], [9.091, 3.886, 18.845], [5.837, 4.419, 23.459], [7.592, 8.518, 23.89], [5.843, 8.202, 22.068], [4.077, 8.23, 18.132], [9.406, 1.442, 18.089], [9.335, 5.678, 21.884], [2.365, 5.837, 19.768], [5.153, 6.456, 17.966], [9.345, 9.67, 23.461], [9.346, 8.199, 22.076], [9.422, 3.808, 14.221], [2.199, 9.572, 14.019], [7.638, 1.543, 20.194], [0.597, 8.514, 23.897], [4.061, 9.552, 19.728], [2.394, 10.148, 15.955], [0.473, 2.758, 18.446], [7.588, 1.834, 22.359], [5.845, 9.667, 23.46], [7.578, 6.504, 19.861], [5.982, 9.004, 18.17], [5.84, 0.425, 21.878], [7.583, 5.71, 23.837], [7.592, 7.085, 22.364], [4.089, 0.458, 23.833], [2.333, 2.946, 22.08], [9.341, 0.424, 21.873], [2.329, 5.673, 21.882], [3.897, 8.805, 16.059], [7.382, 6.859, 16.527], [3.879, 4.465, 19.82], [7.64, 9.437, 20.066], [0.586, 5.706, 23.842], [2.344, 9.667, 23.465], [1.124, 3.26, 16.509], [9.334, 2.952, 22.071], [0.247, 8.699, 13.876], [0.636, 9.054, 16.1], [9.686, 6.794, 18.148], [2.271, 1.747, 18.368], [4.281, 2.753, 18.561], [3.679, 7.894, 14.013], [7.259, 9.865, 13.005], [6.085, 1.573, 15.091], [6.116, 5.075, 16.295], [9.825, 1.814, 15.125], [3.288, 1.154, 12.095], [2.363, 9.635, 17.942], [3.799, 3.776, 16.718], [5.017, 8.858, 12.505], [2.86, 1.539, 15.541], [5.545, 3.738, 14.453]]}, "structure_after_r2SCAN": {"cell_angstrom": [10.5, 10.5, 29.0], "elements": "Si O Si O O O O O O Si O O Si O O O Si O O O Si O O O Si O O O O O Si O Si Si Si Si Si Si O O O O O Si Si O O O Si O O Si O Si Si O O Si O Si O O O O Si O O O O O Si O O O O Hf O O O O Hf O O Hf O Hf Hf O O O O O Hf O Hf O Hf O Hf Hf Hf O Hf O Hf O Hf O Hf O O Hf O O Hf O Hf O O O O O O Hf Hf Hf Hf O O O O Hf O O O O O O O O O Hf O O Ho O O O Ho Ho Tl Tl Ho Tl Tl O O O O O", "tags": "1101011001111011100000001111101011110001110010010010100110011011100100011222211212221212111121121112121222112221121122111211122112222222111122121111111111111111", "positions_angstrom": [[2.732, 3.268, 15.691], [10.038, 3.056, 11.689], [9.562, 9.841, 6.39], [1.575, 6.894, 13.888], [8.583, 8.67, 5.782], [1.479, 10.504, 9.731], [1.338, 3.044, 9.713], [3.155, 3.699, 7.945], [9.185, 4.072, 5.685], [4.076, 5.97, 11.133], [5.234, 6.989, 10.676], [9.361, 9.263, 9.554], [7.961, 8.416, 9.505], [2.905, 9.26, 7.678], [1.38, 8.181, 9.793], [6.056, 3.137, 10.192], [2.512, 9.28, 9.269], [1.441, 1.63, 7.381], [7.373, 2.01, 5.865], [2.531, 6.176, 7.395], [7.741, 3.559, 6.316], [5.068, 5.57, 7.675], [2.299, 7.861, 5.455], [6.284, 1.317, 8.136], [0.324, 9.409, 10.321], [2.908, 6.891, 11.86], [10.494, 6.871, 11.941], [10.184, 5.109, 10.042], [5.863, 1.011, 11.924], [8.574, 0.166, 7.407], [9.338, 6.079, 11.032], [7.752, 3.458, 7.972], [5.225, 8.613, 10.871], [7.018, 2.468, 9.032], [8.917, 3.751, 12.708], [6.81, 2.141, 11.338], [7.122, 0.737, 6.88], [2.515, 6.272, 5.778], [0.587, 4.054, 7.401], [0.077, 9.602, 11.88], [7.511, 3.333, 16.285], [3.412, 5.401, 9.8], [2.121, 0.061, 5.477], [1.067, 1.28, 5.812], [4.428, 4.669, 13.848], [4.037, 5.784, 5.301], [10.129, 0.573, 5.478], [3.948, 9.251, 10.05], [3.575, 5.255, 8.229], [0.416, 9.106, 6.902], [7.615, 2.777, 12.587], [7.108, 8.424, 6.481], [4.617, 6.116, 14.581], [5.492, 5.781, 6.114], [1.964, 9.177, 6.352], [6.703, 9.099, 10.319], [8.469, 5.182, 12.038], [1.657, 3.068, 8.117], [7.347, 8.009, 8.041], [0.538, 3.931, 10.79], [8.342, 7.046, 10.267], [6.373, 9.893, 6.322], [4.479, 4.851, 12.205], [1.504, 4.731, 11.864], [1.466, 6.254, 12.408], [0.985, 2.749, 5.103], [1.237, 5.369, 5.229], [7.926, 1.699, 10.163], [6.233, 7.219, 5.848], [6.572, 4.59, 5.788], [0.334, 4.105, 5.8], [2.974, 3.974, 14.204], [2.366, 7.256, 18.033], [2.453, 8.403, 21.936], [0.69, 3.47, 23.751], [4.202, 7.289, 22.223], [5.948, 5.883, 21.737], [0.619, 1.832, 20.082], [6.054, 1.511, 18.08], [7.706, 0.663, 23.688], [6.023, 10.684, 19.617], [4.198, 3.474, 23.75], [0.697, 0.66, 23.694], [4.196, 2.038, 22.225], [9.272, 9.477, 17.89], [0.702, 7.286, 22.23], [9.681, 5.805, 19.58], [7.694, 3.472, 23.747], [6.337, 4.272, 18.487], [0.733, 7.087, 20.157], [0.691, 9.792, 19.607], [1.041, 4.691, 19.237], [9.444, 4.622, 23.324], [4.217, 1.664, 20.174], [5.689, 5.818, 19.586], [2.44, 0.626, 21.74], [9.37, 0.309, 19.586], [4.197, 7.213, 20.088], [7.735, 2.788, 18.13], [2.444, 4.621, 23.325], [2.465, 0.495, 19.623], [5.946, 3.154, 21.93], [0.636, 8.541, 17.98], [4.195, 5.913, 23.691], [0.692, 2.036, 22.222], [4.208, 8.721, 23.751], [7.81, 8.069, 18.023], [9.194, 4.078, 18.756], [5.947, 4.623, 23.319], [7.702, 8.722, 23.749], [5.953, 8.406, 21.928], [4.178, 8.416, 18.013], [9.52, 1.649, 17.941], [9.445, 5.882, 21.744], [2.476, 6.031, 19.638], [5.215, 6.624, 17.821], [9.455, 9.874, 23.32], [9.456, 8.404, 21.936], [9.492, 3.933, 14.151], [2.266, 9.638, 13.884], [7.746, 1.739, 20.052], [0.707, 8.719, 23.757], [4.153, 9.756, 19.588], [2.469, 10.258, 15.812], [0.58, 2.965, 18.326], [7.697, 2.038, 22.218], [5.955, 9.871, 23.32], [7.682, 6.712, 19.736], [6.08, 9.19, 18.044], [5.95, 0.629, 21.737], [7.693, 5.915, 23.697], [7.702, 7.289, 22.224], [4.199, 0.663, 23.693], [2.443, 3.15, 21.939], [9.451, 0.629, 21.733], [2.438, 5.878, 21.741], [3.97, 8.933, 15.924], [7.474, 6.999, 16.454], [3.996, 4.67, 19.701], [7.747, 9.636, 19.919], [0.696, 5.911, 23.702], [2.454, 9.872, 23.325], [1.236, 3.409, 16.366], [9.444, 3.156, 21.931], [0.349, 8.71, 13.814], [0.736, 9.137, 15.976], [9.775, 6.99, 18.024], [2.396, 1.983, 18.269], [4.404, 2.965, 18.464], [3.74, 7.963, 13.945], [7.301, 9.907, 13.023], [6.244, 1.721, 15.046], [6.21, 5.244, 16.207], [10.025, 1.97, 15.054], [3.314, 1.252, 12.177], [2.445, 9.847, 17.805], [3.911, 3.908, 16.598], [5.074, 8.869, 12.458], [2.956, 1.652, 15.419], [5.69, 3.869, 14.376]]}, "notes_on_the_results": {"known_limit": "Where our DFT code holds a lanthanide's 4f shell in the core, it uses pslibrary's PAW files with an added f projector. That projector was set by agreement with VASP, so a repeat in VASP isn't wholly independent. "}, "run_times": ["melt and quench of 2 cells with the learned potential PET-MAD, 64 runs (160 atoms): 2,707 to 10,926 s each on 4 vCPUs (AMD EPYC, Intel Xeon).", "r²SCAN relaxation in our DFT code, 126 runs (160 atoms): 123 to 1,698 s each on 16 vCPUs (AMD EPYC, Intel Xeon).", "HSE06 single point in our DFT code, 4 runs (160 atoms): 469 to 783 s each on 16 vCPUs (AMD EPYC, Intel Xeon)."]}